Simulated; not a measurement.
{"formula": "Ru2Ge3", "space_group": "P-4c2", "property": "surface energy and band edges", "of": {"face": "(0 0 1)", "termination": "half a plane of Ru, with 2 Ge at 0.80 Å beneath it as cut"}, "method": {"name": "r²SCAN on a slab, with HSE06 for the band edges that are marked so", "program": "dft", "known_error": "In our tests on ten faces, ionisation energies were on average 0.4 eV off in HSE06 and 0.8 in r²SCAN, and up to 1.1 and 1.7 too low (MgO), and seven faces' affinities 0.3 and 0.4 eV off on average, and up to 0.9 and 1.2; the surface energy is untested."}, "notes": ["The band edges given are the crystal's own.", "The surface stress is rough: in our test on one face of a metal, it went from 0.8 to 1.9 N/m with the mesh and the thickness.", "The cut leaves half of one plane on each side, and a face that ends in a whole plane can have very different values.", "The slab is bare and stoichiometric. A learned potential (PET-OMat) chose its cut and starting positions, from which r²SCAN relaxed it, with its middle held. A reconstruction may have been missed.", "The remaining notes are on the crystal's structure and ground state.", "A real form can lie above another if it is made at high pressure or temperature. DFT can also misrank two forms, as r²SCAN puts rutile above anatase, and hcp Co above bcc.", "In an intermetallic compound, boride, carbide or silicide of a transition metal, the gap in r²SCAN can be too wide as well as too narrow."], "caution": "Some of these results are doubtful; see the notes after them.", "structure": {"cell": {"a": 5.736, "c": 9.278}, "sites": [["Ru", "2a", 0, 0, 0.25], ["Ru", "2d", 0.5, 0.5, 0], ["Ru", "4i", 0, 0.5, 0.1233], ["Ge", "4e", 0.3265, 0.3265, 0.25], ["Ge", "8j", 0.1517, 0.2823, 0.9143]], "relaxed_in": "r²SCAN", "starting_structure": "a calculated one from the Materials Project", "slab": {"atoms": 120, "thickness_A": 27.8, "surface_cell": {"a": 8.11, "b": 8.11, "gamma": 90.0}}}, "values": {"surface_energy_J_per_m2": 2.01, "ionisation_energy_eV": 4.07, "electron_affinity_eV": 3.61, "ionisation_energy_hse06_eV": 3.9, "electron_affinity_hse06_eV": 3.13, "work_function_eV": 4.38, "gap_at_face_eV": 0.0, "tensile_surface_stress_averaged_over_directions_N_per_m": -0.6, "outer_atoms_move_out_from_slab_middle_A": {"Ru": -0.29}}, "ground_state": {"method": "r²SCAN", "program": "dft", "energy_above_hull_meV_per_atom": 6, "magnetic_order": "none"}, "notes_on_the_results": {"notes": ["The face has states of its own at the Fermi level. Moments or a larger reconstruction could open a gap and lower the energy.", "In the slab's middle the Fermi level lies 0.3 eV under the crystal's gap. In a thick crystal, charge would pass between the face and the inside and bend the bands, so the ionisation energy and the affinity may be too low by about as much.", "The band edges in HSE06 rest on its gap for the crystal, of 0.78 eV. In our tests on eight semiconductors of Ru or Ir, HSE06's gaps were 0.3 eV wider than measured on average, and r²SCAN's were the nearer in six.", "HSE06 was run on a mesh that is coarse for a slab with no gap, so its band edges are less sure.", "The cut breaks 24.3 Ru–Ge (2.46 to 2.71 Å) bonds per nm², besides 6.1 Ru–Ru (3.09 Å) contacts, for the two new faces together.", "Another cut of this face gives 2.08 J/m², as the mean of its two sides.", "Another cut of this face gives 2.05 J/m².", "The remaining notes are on the crystal's structure and ground state.", "The crystal lies 6 meV per atom above another structure of this formula, one from the Materials Project in space group Pbcn."]}, "run_times": {"this_property": ["The learned potential PET-OMat, first guess at the structure, which DFT may not use (20 atoms): 8 s on 4 vCPUs (Intel Xeon).", "The learned potential PET-OMat, screening and relaxations of candidate slabs, 4 runs: from 91 s (at most 128 atoms, 1 face) to 5.9 min (at most 128 atoms, 13 faces) on 16 vCPUs (AMD EPYC), summing to 11 min.", "r²SCAN single point, 36 runs: from 23 s (80 atoms, 4 k-points, cell with vacuum) to 16 min (120 atoms, 25 k-points, cell with vacuum) on 16 vCPUs, summing to 2.2 h.", "r²SCAN single point, 5 runs: from 15 s (20 atoms, 100 k-points) to 16 min (60 atoms, 40 k-points, cell with vacuum) on 4 vCPUs (Intel Xeon), summing to 23 min.", "r²SCAN relaxation in a fixed cell (60 atoms, 8 k-points, cell with vacuum, 7 steps): 5.0 min on 4 vCPUs (Intel Xeon 6975P-C).", "r²SCAN relaxation in a fixed cell, 20 runs (cell with vacuum): from 32 s (40 atoms, 12 k-points, 7 steps) to 15 min (120 atoms, 16 k-points, 7 steps) on 16 vCPUs, summing to 81 min.", "HSE06 single point with band energies (20 atoms, 75 k-points, bands at 2 k-points): 2.0 min on 16 vCPUs (Intel Xeon).", "r²SCAN single point with band energies, 2 runs (20 atoms, bands at 1 k-point): 48 s (75 k-points) and 54 s (64 k-points) on 4 vCPUs (Intel Xeon).", "r²SCAN single point with band energies (120 atoms, 49 k-points, bands at 16 k-points, cell with vacuum): 8.0 min on 16 vCPUs (Intel Xeon).", "HSE06 single point, 7 runs (cell with vacuum): from 6.1 min (40 atoms, 12 k-points) to 33 min (60 atoms, 8 k-points) on 16 vCPUs, summing to 1.7 h.", "Together these used 92 vCPU-hours.", "These runs were for 7 cuts of its faces together."]}}